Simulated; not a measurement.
{"formula": "In3GaO6", "space_group": "R-3", "property": "elastic stiffness", "method": {"name": "r²SCAN, from the stresses under strains of about 1% with the atoms relaxed, at 0 K", "program": "dft", "known_error": "In our tests of r²SCAN on semiconductors and insulators without moments, the bulk modulus was typically 6% from the measured one (167 crystals), and the shear modulus 4%, mostly too high (57)."}, "notes": ["The constants are the independent ones, in Voigt's notation, with x along a and y in the plane of a and b.", "The first three moduli are a polycrystal's, as Hill's means of Reuss's and Voigt's bounds, and they give the sound speeds and the Debye temperature. The hydrostatic bulk modulus is a single crystal's, in the limit of zero pressure. The minimum conductivity is Cahill's estimate of what vibrations alone would carry in the same solid fully disordered, at high temperature, and isn't the crystal's.", "An elastically stable crystal can still have unstable vibrations.", "The remaining notes are on the crystal's structure and ground state.", "The gap of an oxide of Zn, Cd, In or tetravalent Sn in r²SCAN is often half the real one."], "structure": {"cell": {"a": 8.94, "c": 10.577}, "sites": [["In", "18f", 0.0426, 0.2667, 0.2067], ["Ga", "3a", 0, 0, 0], ["Ga", "3b", 0, 0, 0.5], ["O", "18f", 0.0241, 0.2036, 0.4026], ["O", "18f", 0.0267, 0.185, 0.883]], "relaxed_in": "r²SCAN", "starting_structure": "a calculated one from the Alexandria database"}, "values": {"bulk_modulus_GPa": 178, "shear_modulus_GPa": 71.5, "young_modulus_GPa": 189, "poisson_ratio": 0.32, "elastically_stable": true, "elastic_constants_GPa": {"C11": 293, "C12": 124, "C13": 131, "C33": 246, "C44": 68.9, "C14": -9.9, "C15": 19.0}, "density_g_per_cm3": 6.94, "hydrostatic_bulk_modulus_GPa": 177, "bulk_modulus_bounds_GPa": [177, 178], "shear_modulus_bounds_GPa": [68.7, 74.3], "universal_anisotropy_index": 0.41, "bulk_over_shear_modulus": 2.48, "young_moduli_along_x_y_z_GPa": [200, 200, 164], "linear_compressibilities_along_x_y_z_per_TPa": [1.69, 1.69, 2.27], "longitudinal_sound_speed_km_per_s": 6.27, "transverse_sound_speed_km_per_s": 3.21, "mean_sound_speed_km_per_s": 3.6, "debye_temperature_K": 465, "minimum_lattice_thermal_conductivity_W_per_m_K": 1.3}, "ground_state": {"method": "r²SCAN", "program": "dft", "energy_above_hull_meV_per_atom": 20, "magnetic_order": "none"}, "run_times": {"this_property": ["r²SCAN relaxation in a fixed cell for the elastic constants, 4 runs (20 atoms, 81 k-points): from 28 s (4 steps) to 43 s (5 steps) on 16 vCPUs (AMD EPYC), summing to 2.4 min."]}}